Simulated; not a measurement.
{"material": "amorphous Zn₇₄Ge₂₆ oxide", "nominal_atomic_percent": {"Ge": 11.5, "O": 55.75, "Zn": 32.74}, "how_its_cells_were_made": "The learned potential PET-MAD-S 1.6 cooled 6 melts of about 100 atoms (starting temperature 3100 to 3700 K) at 69 to 81 K/ps, with its pressure corrected to DFT's, to 45% of their starting temperature, and then to 300 K in a few ps. VASP, in r²SCAN+rVV10 without spin, then relaxed each glass's atoms and volume at 0 K. Springs kept the hot anions from pairing. So fast a quench leaves more disorder than a real glass has, and the composition may really crystallise or unmix.", "cells": 5, "density": {"method": "The volume that VASP's r²SCAN+rVV10 gave after the learned potential's quench.", "known_error": "It was 4% from the measured density (root mean square) in 45 oxide glasses and dense films.", "g_per_cm3": 5.17}, "thermal_conductivity": {"method": "Calculated by the harmonic theory of Allen and Feldman, in r²SCAN+rVV10 without spin, by our plane-wave PAW DFT code. That relaxed each cell's atoms again at its volume, to 0.003 eV/Å, and found its force constants by perturbation theory, at 500 eV and Γ. They were interpolated to 4×4×4 wavevectors, with the long-ranged forces of the Born charges. A mode's diffusivity sums its couplings to the others by the heat flux, and we gave that sum's delta function a Gaussian's standard deviation of 0.94 to 1 meV, which is four spacings of the lower half of the modes. The modes have Bose–Einstein statistics, and the structure is frozen at every temperature. Anharmonicity, the long free paths of sound waves, any electrons' heat and a film's interfaces are left out.", "known_error": "It usually reads low, and it failed its check on films. For about 55 bulk oxide glasses at room temperature, it gave a median 0.8 of the measured value, and 0.65 to 1.1 for eight in ten. About a quarter of those were measured as diffusivities, which we multiplied by our own heat capacities. For 19 oxide and nitride films the median was 0.8 too, but that range was 0.5 to 1.6, and it predicted the changes between one laboratory's films no better than assuming none. In–Zn and In–Ga–Zn oxides read 0.45 to 0.75, and no oxide of Hf or Zr could be checked. Other temperatures are nearly unchecked, and the cold values can be much lower still, as Si₃N₄'s was at 100 K.", "numerical_tests": "In tests on three to fourteen oxide cells each, other k-points, a higher cutoff or HSE06 moved the value at 300 K by under 2%. Twice the atoms moved Al₂O₃'s by 2%, and SiO₂'s by −1 ± 8%. VASP's force constants, with our own sum, agreed within 3% in two cells.", "at_300_k_w_per_m_k": 0.715, "its_standard_error_over_the_cells": 0.01, "by_cell_at_300_k_w_per_m_k": {"1": 0.703, "2": 0.717, "3": 0.684, "4": 0.714, "5": 0.756}, "thermal_diffusivity_at_300_k_mm2_per_s": 0.278, "by_temperature_w_per_m_k": {"100 K": 0.446, "150 K": 0.562, "200 K": 0.634, "250 K": 0.682, "300 K": 0.715, "400 K": 0.755, "500 K": 0.776, "600 K": 0.789}}, "minimum_thermal_conductivity": {"method": "Cahill and Pohl's formula, for comparison, with the speeds of sound from Voigt's averages of VASP's r²SCAN+rVV10 elastic constants. For those a learned potential proposed how the ions follow a strain.", "known_error": "For about 75 oxides and nitrides, the value at 300 K was a median 1.0 times the measured one, and 0.7 to 1.6 for eight in ten. Such cells' Young's moduli average about a fifth under the measured ones, so the speeds are probably a tenth low.", "longitudinal_and_transverse_speeds_km_per_s": [4.96, 2.48], "at_300_k_w_per_m_k": 0.92, "at_high_temperature_w_per_m_k": 1.0}, "thermodynamics": {"method": "Our harmonic sums over the same r²SCAN+rVV10 modes of our DFT code, at constant volume.", "known_error": "They weren't checked against measurements. They leave out anharmonicity, expansion, the glass transition and the configurational entropy.", "heat_capacity_j_per_g_k": {"100 K": 0.237, "150 K": 0.332, "200 K": 0.404, "250 K": 0.458, "300 K": 0.498, "400 K": 0.549, "500 K": 0.579, "600 K": 0.597}, "vibrational_entropy_at_300_k_j_per_k_and_mole_of_atoms": 22.3, "zero_point_energy_mev_per_atom": 64.5}, "vibrations": {"method": "Our sums over the same harmonic r²SCAN+rVV10 modes and Allen–Feldman diffusivities of our DFT code, with the cells pooled. A participation ratio is 1 where all atoms share a mode's energy equally.", "known_error": "They weren't checked against measurements. In four cells of various glasses, VASP's wavenumbers agreed within about 5 cm⁻¹ (root mean square). So small a cell describes the lowest band poorly, and overstates a localised mode's participation ratio.", "columns": ["per cent of the modes", "their mean diffusivity in mm²/s", "per cent of the conductivity at 300 K", "their mean participation ratio at Γ", "per cent of the infrared intensity at Γ, by the Born charges of every cell"], "by_wavenumber_per_cm": {"0 to 50": [2.0, 0.778, 7.3, 0.27, 0.2], "50 to 100": [10.4, 0.423, 20.3, 0.32, 1.0], "100 to 150": [13.1, 0.377, 22.4, 0.36, 2.4], "150 to 200": [10.2, 0.336, 15.0, 0.42, 4.2], "200 to 250": [8.4, 0.268, 9.6, 0.41, 4.5], "250 to 300": [7.3, 0.202, 6.0, 0.38, 4.9], "300 to 350": [6.2, 0.166, 3.9, 0.31, 6.3], "350 to 400": [5.4, 0.153, 3.0, 0.24, 10.0], "400 to 450": [5.1, 0.168, 2.8, 0.2, 10.8], "450 to 500": [5.2, 0.193, 3.1, 0.2, 12.5], "500 to 550": [5.4, 0.169, 2.6, 0.17, 7.7], "550 to 600": [4.5, 0.123, 1.4, 0.11, 5.0], "600 to 650": [3.1, 0.078, 0.6, 0.08, 4.8], "650 to 700": [2.3, 0.071, 0.3, 0.07, 4.6], "700 to 750": [3.7, 0.115, 0.8, 0.1, 9.2], "750 to 800": [3.8, 0.101, 0.6, 0.09, 6.6], "800 to 850": [2.8, 0.078, 0.3, 0.06, 3.6], "850 to 900": [0.9, 0.017, 0.0, 0.02, 1.3], "900 to 950": [0.3, 0.009, 0.0, 0.02, 0.6]}}, "dielectric_response": {"method": "Perturbation theory in r²SCAN+rVV10 by our DFT code, on a shifted 2×2×2 mesh, with the ions' part from the harmonic modes at Γ. One soft mode can dominate that part in a cell, so these are medians over every cell.", "known_error": "These weren't themselves checked against measurements. In 356 oxide cells both constants were a median 2% above those of a method in VASP, whose static constant erred by about 25% against measured oxides. That one was 1.6 to 1.8 times too high for five of nine films with much La or Zr, and only 0.4 to 0.6 of the four highest measured constants, those of Nb₂O₅, SrTa₂O₆, LaLuO₃ and a bismuth borate.", "electronic_dielectric_constant": 3.75, "static_dielectric_constant": 11.5, "mean_born_charges_e": {"Ge": 3.3, "O": -1.92, "Zn": 2.1}}, "notes_on_the_results": {"remarks": ["One melt gave no relaxation. The relaxation stalled."]}, "run_times": ["r²SCAN+rVV10 relaxation, perturbation theory with a field and Allen–Feldman sums in our DFT code, 5 runs (97 to 102 atoms): 635 to 699 s each on 16 vCPUs (AMD EPYC, Intel Xeon)."]}